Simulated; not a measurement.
{"subject": "Diffusion of one Cu adatom on Ru(0001) with Mn in a quarter of its top layer", "series": ["Adatoms on Ru(0001) with Mn in a quarter of its top layer, in which the adatom changes", "Cu adatoms on Ru(0001), with a solute in a quarter of its top layer, in which the solute changes"], "substrate": "The cell has Mn₄Ru₆₀ and one adatom, in 10.76 × 10.76 Å at 60°, and is 21.9 Å high. It was cut from the hcp crystal (a = 2.691 Å in PBEsol, and r²SCAN+rVV10's c/a of 1.577), with close-packed rows along x, and its lowest 32 atoms are held. The added element's arrangement is a chosen model, p(2×2), and wasn't compared with others, such as mixed, clustered or misfitted ones. In PBEsol the slab's moments of over 0.3 μB are all parallel. The clean slab was relaxed in each semilocal method, also from one random shake, which found nothing lower by over 0.02 eV. No other reconstruction was tried, whatever the real face does.", "method": {"PBEsol": "Plane-wave PAW in the DFT code, with a cutoff of 420 eV (the middle of a smooth one), 3 × 3 k-points centred on Γ, Gaussian smearing of 0.15 eV extrapolated to zero, and a dipole correction. Spin is collinear, with a free moment. Each site and saddle is converged to 0.03 eV/Å on DFT's own forces, and each saddle's DFT curvature along its path is negative or nearly zero, unless a doubt says otherwise. Forces had an SCF tolerance of 1e-6 eV an atom, which is looser than the default. Each energy had the default, and the program's search for lower electronic states. In a magnetic slab that search keeps the order of the slab's moments.", "r²SCAN+rVV10": "Converged in the same way at its own lattice constant (+0.2%), with a cutoff of 510 eV. Its points began at PBEsol's, and it had no search of its own for other sites or paths.", "RPBE": "Converged in the same way at its own lattice constant (+1.6%), with a cutoff of 420 eV. Its points began at PBEsol's, and it had no search of its own for other sites or paths.", "search": "The learned potential PET-OMat-S v1.0.0, corrected to this case's 15 PBEsol points, proposed the structures. From 9 unlike places it found 4 sites and traced 2 paths between sites, and 6 exchanges with one surface atom, of which DFT followed the lowest if it came within about 0.6 eV of the hops. Every energy here is DFT's, but which sites a saddle joins, and the stability of each point in other directions, rest on that corrected potential. An exchange that DFT didn't follow can still end far below the adatom's lowest site.", "left_out": "The energies have no zero-point or thermal part, and no spin–orbit coupling. The cell is neutral, and the surface has no defects but those named."}, "known_errors": ["No measurement on a strained, capped, alloyed or partly covered metal was compared. Against 87 measured barriers on flat faces, mostly of metals, r²SCAN+rVV10's median error is 26% (0.08 eV), more often too high than too low, which misses our mark of 20%. Between cases that share an adatom or a substrate and differ by over 0.1 eV, it has the right order in 169 of 186 pairs, with a mean error of 47% of the mean difference. The measurements have errors too, and those of different laboratories sometimes differ severalfold. On the 67 that all three have, the median errors are 25% in r²SCAN+rVV10, 26% in PBEsol and 19% in RPBE.", "Against 26 measured adsorption energies of metal atoms, nearly all on metals, r²SCAN+rVV10's median error is 26% (0.53 eV; always guessing the measured median gives 15%), and it binds too strongly in 21. That misses our mark of 10%.", "A harder search from other starts, begun on another potential, was made for 24 random cases of this sort. It changed none of 31 barriers by over 0.03 eV, and 2 more had a value in only one of the searches. Rearranged structures are only met by chance, and it met one over 0.1 eV below the usual search's lowest in 1 of those cases. In one its lowest site was 1.6 eV (20%) higher.", "In 15 random cases on flat metals, two more layers with a finer k-mesh and more vacuum changed barriers by a mean of 0.01 eV (2% of their mean size) and at most 0.03 eV, and adsorption energies by a mean of 0.04 eV (1% or less of their mean size) and at most 0.14 eV. In 1 case the larger cell gave no barrier. In one more the two cells' lowest sites were unlike structures, 2.8 eV apart.", "In 11 random cases on flat metals, a wider cell changed barriers by a mean of 0.01 eV (3% of their mean size) and at most 0.07 eV, and adsorption energies by a mean of 0.04 eV (1% of their mean size) and at most 0.11 eV. In one more the two cells' lowest sites were unlike structures, 1.1 eV apart."], "meanings": "An adsorption energy is from the clean slab and the free atom, and is negative where the atom binds. A barrier for hopping is the highest saddle on the lowest route that was found from the adatom's lowest site to a copy of it, less that site's energy. A structure counts as rearranged, and not as a site, if an atom of the slab has left its place, or if the adatom lies over 2 Å below where it would touch the slab from above (by covalent radii).", "energies_eV": {"barrier for hopping, in the easiest direction": {"PBEsol": 0.182, "r²SCAN+rVV10": 0.354, "RPBE": 0.245}, "adsorption energy": {"PBEsol": -3.634, "r²SCAN+rVV10": -3.669, "RPBE": -2.825}}, "agreement_between_methods": ["The barrier for hopping spans 0.172 eV among these 3 methods, or 66% of their mean size.", "The adsorption energy spans 0.844 eV among these 3 methods, or 25% of their mean size.", "They agree on the sign of each energy that more than one of them gives."], "rates_per_second": {"about": "At 25, 100, 250 and 400 °C, for crossing one copy of that saddle from the site that its barrier counts from, by transition-state theory with no tunnelling or recrossing. Every method takes PBEsol's prefactors, which treat the adatom alone, on a held slab, as a quantum harmonic oscillator. The prefactors haven't been checked against measurements, and an error of 0.1 eV in a barrier changes a rate 49-fold at 25 °C and 5.6-fold at 400 °C.", "hopping, in the easiest direction": {"prefactor": "2.1e12, 2.1e12, 2.1e12, 2.1e12 (from vibrations of 2.6, 2.6 and 5.8 THz at the site, and 3.3 and 5.7 THz across the saddle)", "PBEsol": "1.8e9, 7.3e9, 3.7e10, 9.0e10", "r²SCAN+rVV10": "2.2e6, 3.5e7, 8.1e8, 4.7e9", "RPBE": "1.5e8, 1.0e9, 9.1e9, 3.0e10", "fastest_over_slowest": "8.1e2, 2.1e2, 45, 19"}}, "routes_in_PBEsol": {"barrier for hopping, in the easiest direction": "Routes of this height span the whole plane. On the corrected potential one of them has 4 moves, of 1.6, 1.5, 1.5 and 1.6 Å, and advances by (2.7, 4.7) Å."}, "sites_and_saddles_in_PBEsol": {"lowest site": {"place": "an hcp hollow (above an atom of the second layer)", "nearest_neighbours_A": "3 Ru at 2.49", "height_over_the_clean_slab's_outermost_atom_A": 1.9, "most_displaced_atom_of_the_slab": "Ru, by 0.03 Å", "adatom's_Bader_charge_e": 0.04, "adatom's_Hirshfeld_moment_muB_along_the_top_layer's": -0.04, "change_in_the_work_function_eV": -0.29, "atoms_around_the_adatom_A": "Cu 0.00 0.00 0.00; Ru -1.38 -0.80 -1.92; Ru 0.00 1.59 -1.92; Ru 1.38 -0.80 -1.92; Mn -2.68 1.55 -1.88; Mn 2.68 1.55 -1.88; Mn 0.00 -3.10 -1.88; Ru 0.00 0.00 -3.98"}, "saddle of the hop": {"energy_over_the_lowest_site_eV": 0.182, "place": "a bridge", "nearest_neighbours_A": "1 Mn at 2.36, 1 Ru at 2.41", "height_over_the_clean_slab's_outermost_atom_A": 1.85, "most_displaced_atom_of_the_slab": "Mn, by 0.13 Å", "adatom's_Bader_charge_e": -0.01, "adatom's_Hirshfeld_moment_muB_along_the_top_layer's": 0.06, "change_in_the_work_function_eV": -0.26, "adatom's_rough_share_of_the_motion_along_the_path": 0.99, "atoms_around_the_adatom_A": "Cu 0.00 0.00 0.00; Mn 0.62 -1.18 -1.94; Ru -0.79 1.26 -1.90; Ru 1.89 1.19 -1.85; Ru -2.07 -1.09 -1.86; Ru 3.25 -1.10 -1.89; Ru -0.76 -3.43 -1.88; Ru -0.76 -0.34 -3.94; Ru 0.57 3.57 -1.89; Ru -3.47 1.22 -1.88"}}, "clean_surface": {"work_function_eV": {"PBEsol": 5.01, "r²SCAN+rVV10": 4.92, "RPBE": 4.65}, "top_layer's_d_band_centre_from_the_Fermi_level_eV": {"PBEsol": {"Mn": -0.55, "Ru": -1.44}}, "largest_Hirshfeld_moment_of_an_atom_muB": {"PBEsol": 2.95, "r²SCAN+rVV10": 3.89, "RPBE": 3.46}}, "free_atom": {"moment_muB": {"PBEsol": 1.0, "r²SCAN+rVV10": 1.0, "RPBE": 1.0}}, "run_times": ["r²SCAN+rVV10 relaxation of a bulk metal in the DFT code (2 atoms): 12 s on 8 vCPUs (AMD EPYC).", "r²SCAN+rVV10 relaxation of a clean slab (64 atoms): 424 s on 16 vCPUs (AMD EPYC).", "PBEsol relaxation of a bulk metal in the DFT code (2 atoms): 8 s on 8 vCPUs (AMD EPYC).", "PBEsol relaxation of a clean slab, 2 runs (64 atoms): 41 to 167 s each on 16 vCPUs (AMD EPYC).", "search for sites and paths on the learned potential PET-OMat-S v1.0.0 (65 atoms): 108 s on 8 vCPUs (AMD EPYC).", "PBEsol single points that steer the search in the DFT code, 4 runs (65 atoms): 55 to 127 s each on 16 vCPUs (AMD EPYC).", "search for sites and paths on the learned potential PET-OMat-S v1.0.0, corrected to the DFT points so far, 2 runs (65 atoms): 63 to 116 s each on 8 vCPUs (AMD EPYC, Intel Xeon).", "PBEsol points that settle a minimum, and its search for lower states, in the DFT code (65 atoms): 213 s on 16 vCPUs (AMD EPYC).", "PBEsol points that settle a saddle, and its search for lower states, in the DFT code, 2 runs (65 atoms): 332 to 507 s each on 16 vCPUs (Intel Xeon).", "PBEsol single point of a clean slab, with the search for lower states, in the DFT code (64 atoms): 182 s on 16 vCPUs (AMD EPYC).", "PBEsol states of a free atom in the DFT code (1 atoms): 11 s on 8 vCPUs (AMD EPYC).", "PBEsol single points for the adatom's vibrations in the DFT code, 2 runs (65 atoms): 261 to 441 s each on 16 vCPUs (AMD EPYC, Intel Xeon).", "r²SCAN+rVV10 single point of a clean slab, with the search for lower states, in the DFT code (64 atoms): 345 s on 16 vCPUs (AMD EPYC).", "r²SCAN+rVV10 states of a free atom in the DFT code (1 atoms): 30 s on 8 vCPUs (AMD EPYC).", "r²SCAN+rVV10 points that settle a minimum, and its search for lower states, in the DFT code (65 atoms): 636 s on 16 vCPUs (Intel Xeon).", "r²SCAN+rVV10 points that settle a saddle, and its search for lower states, in the DFT code, 2 runs (65 atoms): 550 to 577 s each on 16 vCPUs (AMD EPYC, Intel Xeon).", "RPBE relaxation of a bulk metal in the DFT code (2 atoms): 8 s on 8 vCPUs (AMD EPYC).", "RPBE relaxation of a clean slab, 2 runs (64 atoms): 40 to 237 s each on 16 vCPUs (AMD EPYC).", "RPBE single point of a clean slab, with the search for lower states, in the DFT code (64 atoms): 200 s on 16 vCPUs (AMD EPYC).", "RPBE states of a free atom in the DFT code (1 atoms): 11 s on 8 vCPUs (AMD EPYC).", "RPBE points that settle a minimum, and its search for lower states, in the DFT code (65 atoms): 360 s on 16 vCPUs (Intel Xeon).", "RPBE points that settle a saddle, and its search for lower states, in the DFT code, 2 runs (65 atoms): 366 to 395 s each on 16 vCPUs (Intel Xeon)."]}